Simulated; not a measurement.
{"formula": "Ba3Ca2Si2N6", "space_group": "C2/c", "property": "point defect", "of": {"defect": "Li on Ca's site"}, "method": {"name": "r²SCAN supercell at one k-point, searched from several starting structures in PBEsol, corrected for its size, and set against HSE06's band edges", "program": "VASP 6.6.1, with our DFT code for the band edges and the permittivity, and pydefect 0.10.1 for the correction", "known_error": "Twenty-four acceptors' levels were 0.26 eV from measured ones on average, and mostly too deep, and localised holes were up to 0.8 eV too deep; formation energies were 0.5 eV off for Schottky and Frenkel pairs, nearly all in halides, and a like calculation of neutral oxygen vacancies was 0.8 eV off."}, "notes": ["Charges from +1 to −1 were calculated, in a supercell of 78 atoms whose images lie 10.1 Å apart. There, at one mean-value k-point, away from Γ, VASP relaxed nine defect structures with PBEsol, and then, with r²SCAN, the best at each charge that the defect held. A relaxation stops, often at its first step in the second functional, once it is predicted to gain under 4 meV more in the first or 8 meV in the second, and that gain is counted. One that runs out of steps may have up to 50 meV left. The size correction (after Kumagai and Oba) uses a static permittivity of 16.4 to 19.9 by axis.", "The remaining notes are on the crystal's structure and ground state.", "The gap in r²SCAN is typically 20 to 30% too narrow, by our tests."], "caution": "Some of these results are doubtful; see the notes after them.", "values": {"host_band_gap_eV": 2.63, "stable_charges": [0, -1], "further_charges_may_be_stable": true, "transition_levels": [{"charges": "0/-1", "above_valence_band_eV": 0.42, "below_conduction_band_eV": 2.22, "kind": "hole localised at the defect"}], "formation_energy_with_fermi_level_at_valence_band_top_eV": {"+1": 2.48, "0": 1.79, "-1": 2.2}, "formation_energy_with_fermi_level_in_mid_gap_eV": 0.89, "growth_for_these_energies": {"favours_the_defect": "most", "chemical_potentials_from_elements_at_0_K_eV": {"Li": -0.39, "Ca": -1.26}, "in_equilibrium_with": ["N₂ gas at 1000 K and 1 bar", "solid Ba₁₂N₇ from our own calculations", "solid BaSiN₂ from the Materials Project", "solid Li₅SiN₃ from our own calculations"]}, "unpaired_electrons": {"0": 1, "-1": 0}}, "structure": {"cell": {"a": 10.06, "b": 6.833, "c": 13.288, "beta": 101.51}, "sites": [["Ba", "4e", 0, 0.0964, 0.25], ["Ba", "8f", 0.0599, 0.2373, 0.9923], ["Ca", "8f", 0.152, 0.4406, 0.7174], ["Si", "8f", 0.221, 0.3511, 0.4205], ["N", "8f", 0.0637, 0.4535, 0.3707], ["N", "8f", 0.1671, 0.1036, 0.6613], ["N", "8f", 0.2126, 0.0908, 0.4461]], "relaxed_in": "r²SCAN", "starting_structure": "a calculated one from the Materials Project"}, "ground_state": {"method": "r²SCAN", "program": "our DFT code", "energy_above_hull_meV_per_atom": 0, "magnetic_order": "none"}, "notes_on_the_results": {"notes": ["Aligned by the mean electrostatic potential, HSE06's valence-band top lies 0.53 eV below r²SCAN's, and its conduction-band bottom 0.14 eV above r²SCAN's, whose gap is 1.97 eV with the supercell's settings. Unless it is said below, a deep level stays put while those edges move, so its depth changes by that edge's shift.", "At the level (0/−1) the hole is localised on and around one N (one with 3 Ba, 1 Ca, 1 Li and 1 Si neighbours). Its energy is taken from the orbital that it empties, in the distorted cell with that orbital filled, since r²SCAN would spread it out, and moves with the valence-band top from r²SCAN to HSE06. In our tests holes that spread this far over their neighbours came out 0.2 to 0.3 eV too deep in a cell of the usual size. It isn't known whether the defect can turn positive, since no starting structure put a second hole into the first one's distortion.", "At a charge of −1, it has 3 N at 2.08 to 2.28 Å, where Ca had 5 N at 2.36 to 2.79 Å (of which 2 N are now 3.09 to 3.49 Å away), and lies 0.6 Å off the site. At a charge of 0 the defect has the localised hole. 41% of its orbital is on one N, with 25% in all on two more N nearby. The first N's bond to Si, of 1.73 Å, lengthens by 0.01 Å, its bond to Li, of 2.08 Å, lengthens by 0.18 Å, its bond to Ca, of 2.37 Å, lengthens by 0.04 Å, and its 3 bonds to Ba, of 2.65 to 2.88 Å, lengthen by between 0.01 and 0.08 Å.", "At a charge of +1 it or the atoms near it can rearrange, but the best such structure that was found misses being stable by 0.70 eV where it comes nearest: it has 4 N at 2.07 to 2.27 Å, where Ca had 5 N at 2.36 to 2.79 Å (of which 1 N is now 3.14 Å away), and 4 N atoms have moved 0.6 to 0.8 Å off their sites.", "The following capture's numbers are only for information, and aren't settled, since the carrier is loosely trapped, and in GaN such a one's emission came out 0.8 eV too low. At a charge of 0 the defect can capture an electron from the conduction-band bottom, which frees 2.22 eV. The atoms then move, by 1.8 amu^½ Å in mass-weighted distance, and give 0.48 eV to phonons, so the emission peaks at 1.73 eV. Of that relaxation, 0.20 eV is the correction for the cell's size, mostly for the ions' polarisation beyond it. The motion and its forces are only those within the cell. By the forces that set off that motion, the phonons' mean energy is 60 meV, and so the Huang–Rhys factor is 8.1. That makes the band 0.40 eV wide at half its height in the cold, and 0.44 eV at 300 K. The two states' parabolas cross 1.6 eV up, which is the classical barrier to capture without light. Any error in HSE06's gap passes into these energies.", "N₂ is taken as no richer than at 1000 K and 1 bar, and all else is at 0 K. With the Fermi level less than 0.43 eV below the conduction-band bottom its energy is below zero, so it would form until it had pushed the Fermi level back.", "Only the nearest neighbours are listed, so longer bonds may be left out. HSE06 often makes so wide a gap too narrow, by a few tenths of an eV or, in the widest, by over 2 eV, so levels may lie further from one edge or both than is given, and one just inside the true gap may be missed. The edges' error also passes into the formation energies of charged states, and of those with a shallow or localised carrier."]}, "run_times": {"this_property": ["Our DFT code, r²SCAN single point (26 atoms, 24 k-points): 15 s on 4 vCPUs (AMD EPYC).", "Our DFT code, HSE06 single point with band energies (26 atoms, 30 k-points, bands at 2 k-points): 3.7 min on 16 vCPUs (AMD EPYC).", "Our DFT code, r²SCAN single point with band energies (26 atoms, 42 k-points, bands at 4 k-points): 9 s on 16 vCPUs (AMD EPYC).", "Our DFT code, r²SCAN DFPT Γ-point phonons, permittivity and Born charges with their ground state (26 atoms, 36 k-points, further k-points of its own for the field's response): 2.3 min on 16 vCPUs (AMD EPYC).", "pydefect, finite-size charge corrections, 17 runs: 2 to 4 s each on 4 vCPUs, summing to 50 s.", "Its runs, timed or not, include those on the perfect crystal, and any on an element, but not those behind its hull of competing phases."]}}